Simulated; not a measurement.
{"formula": "ZrPdGa2", "space_group": "Cmcm", "property": "electric field gradients and quadrupole couplings", "method": {"name": "r²SCAN", "program": "our DFT code", "known_error": "In our tests on 74 crystals, 83 quadrupole couplings of various elements lay typically 10% from the measured ones, and within 25% four times in five, though small ones can be far off."}, "notes": ["The gradients are for atoms at rest. Vzz is the tensor's principal value of largest size. A coupling is the size of eQVzz/h, for the isotope's tabulated quadrupole moment Q (Stone, IAEA, INDC(NDS)-0833, 2021).", "The gradient at Pd is what is left of large parts that cancel. In our repeats of gradients over 0.3 × 10²¹ V/m² that passed our other checks, our DFT code's and VASP's sizes differed by over a quarter at 3 of 36 sites of Pd and 12 of 55 of Pt."], "caution": "Some of these results are doubtful; see the notes after them.", "structure": {"cell": {"a": 4.241, "b": 9.95, "c": 6.334}, "sites": [["Zr", "4c", 0, 0.08, 0.25], ["Pd", "4c", 0, 0.794, 0.25], ["Ga", "8f", 0, 0.3763, 0.0488]], "relaxed_in": "r²SCAN", "starting_structure": "a calculated one from the Alexandria database"}, "values": {"sites": {"Zr": {"Vzz_1e21_V_per_m2": -0.85, "asymmetry": 0.57, "isotope": "91Zr", "quadrupole_coupling_size_MHz": 3.64, "highest_NQR_line_MHz": 1.03}, "Pd": {"Vzz_1e21_V_per_m2": 4.83, "asymmetry": 0.23, "isotope": "105Pd", "quadrupole_coupling_size_MHz": 77.1, "highest_NQR_line_MHz": 22.9}, "Ga": {"Vzz_1e21_V_per_m2": 3.47, "asymmetry": 0.44, "Vzz_axis": "along b", "isotope": "69Ga", "quadrupole_coupling_size_MHz": 14.4, "highest_NQR_line_MHz": 7.41}}}, "ground_state": {"method": "r²SCAN", "program": "our DFT code", "energy_above_hull_meV_per_atom": 11, "magnetic_order": "none"}, "notes_on_the_results": {"notes": ["By Löwdin's projections, Ga's p orbital along the axis of Vzz holds 0.75 electrons, and the two across it 0.84 each on average. These counts move charge from anions to cations, so they compare only between sites with like neighbours, and to about 0.03 electron. In our tests an imbalance of under 0.2 electron followed the gradient poorly.", "At Zr and Pd, a coarser mesh of k-points may change the gradient by up to a quarter, or by 0.04 × 10²¹ V/m² where it is small.", "The remaining notes are on the crystal's structure and ground state.", "The crystal lies 11 meV per atom above another structure of this formula, one from Alexandria in space group Pnma."]}, "run_times": {"this_property": ["Our DFT code, r²SCAN single point with electric field gradients, 2 runs (8 atoms): 14 s (1,350 k-points) and 25 s (3,000 k-points) on 16 vCPUs (AMD EPYC).", "Our DFT code, r²SCAN single point (8 atoms, 648 k-points): 32 s on 4 vCPUs (AMD EPYC).", "Together these used 13 vCPU-minutes."]}}